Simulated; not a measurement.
{"material": "amorphous SiO₂/largely crystalline HfO₂ with an oxide layer of 50% Ga and 50% Ta", "family": "dipole layers between amorphous silica and largely crystalline hafnia", "design": {"dopant": "Ta", "codopant": "Ga", "share": 50}, "added_cations_1e14_per_cm2": {"Ga": 3.63, "Ta": 3.63}, "method": "Learned potentials made this structure. NEP89 quenched the two films, and PET-MAD relaxed them, and then, with every mass set to 25 u, melted the middle of the stack at 5000 K, held it at 3200 K for 4.5 ps, cooled it to 1400 K in 9 ps and then to 100 K, and relaxed it. r²SCAN at 500 eV (PAW, Γ point, dipole correction) then relaxed it for up to 12 steps, towards 0.12 eV/Å. Atoms tagged 0 stayed where the potentials put them, and those tagged 2 moved as one body. The undoped stacks' and crystalline oxides' values were calculated beforehand in the DFT code, with the same PAW files. A threshold shift is the vacuum step of a blank, which is the same stack with a layer of HfO₂, less this stack's.", "check_against_measurements": "This method missed its check: for six elements, differences between mean shifts were 0.32 V off, where 0.25 was allowed and predicting no change gives 0.44. That supports a large change's direction, and not its size. The other quantities are unchecked. No measured shift was compared for Ga.", "limits": "There is no silicon channel, gate metal or fixed charge, and the layer was put at the interface by hand. The potentials have no explicit long-range electrostatics. PET-MAD's energies favour large dipoles more than r²SCAN's do, so it probably exaggerates differences between layers. The slab's free faces can set its gap. The melt's height is fixed by an assumed volume for each oxide, which the added thickness mostly repeats.", "note": "This is one small glass. Its step scatters from glass to glass by 0.6 to 1.2 V, depending on the layer, so only the mean of many is a prediction. A state's shares are as the DFT code divides it among the atoms, and another division would give other shares.", "zero_of_the_shifts": "The blank only adds HfO₂ to HfO₂, which should shift nothing, yet its vacuum step lies 0.26 ± 0.05 V from that of the stack with no layer, for an unknown cause. So the zero of these shifts is unsure by about that much, and those from the blank were mostly more negative than the measured ones.", "threshold_shift_of_all_cells_V": {"mean": 0.022, "standard_error": 0.058, "cells": 127, "mean_from_the_stack_with_no_layer": 0.29}, "r2SCAN": {"vacuum_step_hafnia_less_silica_eV": -0.902, "slab_gap_eV": 3.492, "highest_filled_state_shares": {"O": 0.94, "Si": 0.0, "Hf": 0.03, "Ta": 0.02, "Ga": 0.01}, "lowest_empty_state_shares": {"O": 0.35, "Si": 0.0, "Hf": 0.05, "Ta": 0.54, "Ga": 0.06}, "threshold_shift_V": -0.493, "largest_force_left_eV_per_angstrom": 0.072, "dopants": {"Ga": {"effective_coordination_number": 3.7, "oxygen_bond_angstrom": 1.845, "share_of_its_oxygens_on_Si": 0.07, "share_of_its_oxygens_on_Hf": 0.57}, "Ta": {"effective_coordination_number": 4.65, "oxygen_bond_angstrom": 1.922, "share_of_its_oxygens_on_Si": 0.06, "share_of_its_oxygens_on_Hf": 0.56}}, "Si_O_Si_bridges": 46, "oxygens_on_one_Si": 4, "O_O_bonds": 0}, "structure_from_the_learned_potentials": {"cell_angstrom": [10.5, 10.5, 29.0], "elements": "O O Si O Si O O O O O Si Si O O O O O O O Si O O Si O O O O O Si O O O O Si O Si O Si O O Si O O O Si O O O Si O Si Si Si Si Si O O O O O O O O O Si Si Si Si O Si O Si O O O Hf O O O O O O O Hf Hf O O O O O Hf Hf O O O O O O Hf Hf O O Hf O Hf O O Hf Hf O Hf Hf O O Hf O Hf O O Hf O O O O O O Hf O Hf O O Hf O O O Hf O Hf Hf O O Hf Hf O O O O O O O O Ta O Ga Ga Ga O Ta O Ga Ta O O Ta O O O O", "tags": "111011001000011111000100110010101011101010011011010000000011000001111111212212121112222111212211112111111221122112221222212122221122111211222112111111111111111111111111", "positions_angstrom": [[2.564, 3.915, 12.168], [10.377, 3.984, 9.418], [2.152, 0.57, 9.366], [2.556, 7.418, 8.607], [1.756, 2.644, 12.772], [7.423, 3.76, 12.15], [2.048, 0.667, 7.78], [3.734, 3.728, 5.846], [1.63, 9.579, 9.732], [0.396, 8.59, 7.562], [4.088, 7.032, 8.257], [5.14, 9.681, 6.728], [4.251, 5.845, 7.169], [2.641, 1.339, 12.317], [5.015, 0.079, 12.034], [5.408, 5.669, 17.954], [0.149, 7.436, 9.884], [0.845, 5.841, 11.769], [7.866, 5.01, 7.457], [4.957, 4.532, 6.531], [5.914, 10.472, 7.929], [8.296, 10.458, 9.071], [1.022, 4.642, 8.42], [4.654, 8.32, 7.467], [6.754, 1.594, 10.518], [6.386, 9.09, 10.162], [7.579, 8.41, 7.758], [7.849, 2.363, 8.197], [0.062, 2.699, 10.429], [9.134, 9.117, 5.686], [0.326, 2.87, 12.014], [1.551, 3.405, 7.508], [7.099, 4.39, 9.764], [1.189, 8.236, 8.91], [7.111, 1.567, 13.201], [10.145, 6.821, 11.316], [4.859, 8.093, 11.954], [7.139, 3.821, 8.277], [3.476, 6.097, 11.586], [9.204, 5.132, 5.314], [2.214, 5.188, 11.238], [6.347, 9.361, 5.652], [3.873, 10.435, 6.054], [2.139, 4.993, 9.592], [5.904, 9.289, 11.708], [7.524, 7.031, 5.571], [6.222, 5.97, 11.672], [1.212, 1.75, 9.88], [2.306, 0.413, 6.196], [3.629, 0.891, 9.97], [7.704, 5.474, 5.909], [7.001, 9.549, 8.752], [0.225, 5.644, 5.702], [2.143, 3.384, 5.966], [7.676, 8.526, 6.133], [5.615, 3.677, 7.748], [6.231, 4.824, 5.502], [2.024, 1.841, 5.463], [4.957, 6.725, 9.556], [9.192, 1.919, 10.47], [0.423, 7.21, 5.246], [0.58, 5.734, 7.296], [1.295, 9.807, 5.531], [1.266, 4.502, 5.137], [0.193, 8.676, 5.971], [4.885, 6.698, 11.171], [7.444, 5.059, 11.175], [8.018, 1.461, 9.525], [8.807, 5.9, 11.141], [6.548, 2.4, 11.925], [4.932, 2.586, 11.858], [4.04, 1.244, 11.515], [9.205, 6.879, 22.028], [0.252, 5.936, 16.408], [7.455, 9.632, 23.802], [5.708, 8.343, 23.422], [9.249, 0.563, 18.351], [2.209, 4.36, 21.838], [0.462, 0.322, 20.135], [3.959, 1.949, 23.86], [2.224, 5.898, 18.413], [4.014, 3.846, 16.451], [6.6, 8.274, 18.476], [9.211, 3.101, 23.426], [0.457, 0.516, 22.327], [5.713, 4.351, 21.841], [0.461, 1.95, 23.855], [1.507, 8.502, 17.587], [0.502, 8.303, 19.942], [7.466, 0.044, 20.095], [9.206, 8.344, 23.42], [9.384, 9.565, 19.756], [3.952, 9.634, 23.796], [7.456, 7.192, 23.848], [7.586, 2.921, 19.876], [3.664, 1.264, 16.076], [4.043, 5.596, 20.202], [9.273, 8.458, 17.941], [7.457, 5.76, 22.322], [7.329, 1.561, 18.47], [0.431, 3.085, 19.952], [2.339, 9.789, 14.867], [5.573, 9.54, 19.638], [2.37, 0.647, 18.431], [2.283, 9.553, 19.632], [3.954, 7.194, 23.848], [3.957, 4.389, 23.794], [2.273, 4.281, 19.692], [0.638, 1.738, 18.454], [0.452, 9.635, 23.792], [3.955, 5.763, 22.322], [9.409, 10.102, 16.452], [7.422, 5.454, 20.244], [7.461, 1.947, 23.863], [3.958, 0.516, 22.334], [0.459, 4.39, 23.789], [8.727, 8.893, 13.802], [5.711, 9.602, 21.843], [2.208, 6.882, 22.024], [5.711, 3.098, 23.428], [2.21, 1.63, 22.04], [9.255, 3.502, 15.058], [5.707, 6.876, 22.031], [6.055, 3.156, 17.879], [2.204, 9.606, 21.838], [9.209, 4.355, 21.838], [2.21, 3.101, 23.424], [5.71, 1.626, 22.046], [3.929, 2.081, 17.775], [6.646, 3.196, 15.291], [9.208, 1.63, 22.042], [7.458, 0.513, 22.335], [0.427, 5.59, 20.182], [7.831, 1.108, 16.423], [3.891, 8.326, 19.19], [2.206, 8.346, 23.417], [7.892, 8.648, 15.659], [5.713, 4.408, 19.698], [0.456, 5.765, 22.316], [7.462, 4.388, 23.796], [9.201, 9.605, 21.841], [9.171, 4.28, 19.779], [0.432, 6.875, 18.492], [0.457, 7.194, 23.844], [1.529, 2.475, 14.331], [3.523, 7.331, 16.418], [2.125, 6.943, 14.291], [5.545, 0.638, 18.367], [9.187, 5.763, 18.35], [0.493, 0.871, 16.467], [9.417, 3.294, 17.794], [5.673, 4.516, 16.305], [4.028, 3.143, 19.653], [7.658, 7.565, 17.189], [2.047, 1.069, 15.35], [3.667, 6.326, 14.87], [7.677, 5.785, 16.342], [8.051, 2.056, 14.771], [9.094, 0.293, 14.415], [3.88, 6.755, 18.214], [9.336, 4.794, 16.549], [5.262, 5.624, 14.79], [7.164, 9.17, 12.692], [1.757, 8.273, 15.648], [9.806, 7.913, 12.453], [3.927, 0.077, 20.326], [10.413, 8.664, 15.273], [2.046, 3.097, 17.984]]}, "structure_after_r2SCAN": {"cell_angstrom": [10.5, 10.5, 29.0], "elements": "O O Si O Si O O O O O Si Si O O O O O O O Si O O Si O O O O O Si O O O O Si O Si O Si O O Si O O O Si O O O Si O Si Si Si Si Si O O O O O O O O O Si Si Si Si O Si O Si O O O Hf O O O O O O O Hf Hf O O O O O Hf Hf O O O O O O Hf Hf O O Hf O Hf O O Hf Hf O Hf Hf O O Hf O Hf O O Hf O O O O O O Hf O Hf O O Hf O O O Hf O Hf Hf O O Hf Hf O O O O O O O O Ta O Ga Ga Ga O Ta O Ga Ta O O Ta O O O O", "tags": "111011001000011111000100110010101011101010011011010000000011000001111111212212121112222111212211112111111221122112221222212122221122111211222112111111111111111111111111", "positions_angstrom": [[2.6, 3.919, 12.081], [10.374, 3.983, 9.411], [2.153, 0.572, 9.368], [2.556, 7.418, 8.607], [1.785, 2.688, 12.746], [7.459, 3.734, 12.145], [2.048, 0.667, 7.78], [3.734, 3.728, 5.846], [1.625, 9.581, 9.733], [0.396, 8.59, 7.562], [4.088, 7.032, 8.257], [5.14, 9.681, 6.728], [4.251, 5.845, 7.169], [2.643, 1.352, 12.32], [4.992, 0.056, 12.03], [5.564, 5.79, 17.874], [0.152, 7.418, 9.866], [0.853, 5.841, 11.768], [7.866, 5.01, 7.457], [4.957, 4.532, 6.531], [5.914, 10.472, 7.929], [8.297, 10.456, 9.07], [1.022, 4.642, 8.42], [4.654, 8.32, 7.467], [6.766, 1.587, 10.515], [6.377, 9.087, 10.154], [7.579, 8.41, 7.758], [7.849, 2.363, 8.197], [0.068, 2.704, 10.426], [9.134, 9.117, 5.686], [0.34, 2.894, 12.008], [1.551, 3.405, 7.508], [7.12, 4.378, 9.765], [1.189, 8.236, 8.91], [7.123, 1.544, 13.19], [10.153, 6.822, 11.308], [4.934, 8.065, 11.997], [7.139, 3.821, 8.277], [3.478, 6.141, 11.555], [9.204, 5.132, 5.314], [2.225, 5.219, 11.212], [6.347, 9.361, 5.652], [3.873, 10.435, 6.054], [2.142, 5.011, 9.572], [5.93, 9.298, 11.71], [7.524, 7.031, 5.571], [6.214, 5.913, 11.664], [1.222, 1.758, 9.882], [2.306, 0.413, 6.196], [3.629, 0.893, 9.97], [7.704, 5.474, 5.909], [7.001, 9.549, 8.752], [0.225, 5.644, 5.702], [2.143, 3.384, 5.966], [7.676, 8.526, 6.133], [5.615, 3.677, 7.748], [6.231, 4.824, 5.502], [2.024, 1.841, 5.463], [4.976, 6.739, 9.549], [9.206, 1.909, 10.471], [0.423, 7.21, 5.246], [0.58, 5.734, 7.296], [1.295, 9.807, 5.531], [1.266, 4.502, 5.137], [0.193, 8.676, 5.971], [4.911, 6.696, 11.164], [7.465, 5.041, 11.176], [8.029, 1.461, 9.524], [8.814, 5.899, 11.146], [6.559, 2.38, 11.927], [4.946, 2.575, 11.85], [4.041, 1.242, 11.515], [9.385, 6.943, 21.944], [0.42, 6.101, 16.285], [7.635, 9.696, 23.717], [5.888, 8.407, 23.337], [9.4, 0.663, 18.27], [2.39, 4.423, 21.754], [0.63, 0.402, 20.04], [4.139, 2.013, 23.776], [2.41, 6.012, 18.33], [4.158, 3.973, 16.391], [6.737, 8.393, 18.374], [9.392, 3.164, 23.342], [0.637, 0.579, 22.243], [5.893, 4.415, 21.757], [0.641, 2.013, 23.77], [1.652, 8.604, 17.488], [0.663, 8.392, 19.856], [7.629, 0.126, 20.009], [9.386, 8.408, 23.336], [9.546, 9.656, 19.669], [4.133, 9.697, 23.711], [7.637, 7.255, 23.764], [7.784, 3.002, 19.803], [3.819, 1.396, 15.969], [4.217, 5.676, 20.124], [9.412, 8.56, 17.848], [7.637, 5.824, 22.237], [7.498, 1.675, 18.388], [0.602, 3.16, 19.892], [2.468, 9.881, 14.832], [5.737, 9.654, 19.552], [2.539, 0.759, 18.345], [2.448, 9.66, 19.55], [4.134, 7.257, 23.763], [4.137, 4.452, 23.709], [2.454, 4.382, 19.607], [0.792, 1.847, 18.382], [0.633, 9.698, 23.708], [4.136, 5.826, 22.237], [9.549, 10.235, 16.359], [7.607, 5.546, 20.146], [7.641, 2.011, 23.778], [4.138, 0.579, 22.249], [0.639, 4.454, 23.705], [8.811, 9.012, 13.742], [5.891, 9.666, 21.759], [2.388, 6.946, 21.939], [5.892, 3.161, 23.344], [2.39, 1.693, 21.955], [9.344, 3.645, 14.96], [5.887, 6.939, 21.947], [6.275, 3.303, 17.791], [2.385, 9.669, 21.753], [9.39, 4.418, 21.754], [2.39, 3.165, 23.34], [5.89, 1.69, 21.962], [4.076, 2.169, 17.691], [6.725, 3.286, 15.189], [9.388, 1.694, 21.958], [7.639, 0.576, 22.25], [0.62, 5.67, 20.094], [7.995, 1.259, 16.339], [4.049, 8.432, 19.114], [2.386, 8.409, 23.333], [7.998, 8.75, 15.572], [5.894, 4.52, 19.612], [0.636, 5.828, 22.232], [7.642, 4.452, 23.712], [9.381, 9.669, 21.757], [9.358, 4.362, 19.689], [0.613, 6.972, 18.417], [0.638, 7.258, 23.759], [1.602, 2.581, 14.315], [3.689, 7.479, 16.336], [2.341, 7.086, 14.177], [5.711, 0.767, 18.283], [9.396, 5.848, 18.265], [0.647, 0.954, 16.398], [9.624, 3.406, 17.698], [5.808, 4.627, 16.233], [4.214, 3.246, 19.539], [7.801, 7.674, 17.103], [2.19, 1.164, 15.289], [3.918, 6.57, 14.763], [7.859, 5.893, 16.282], [8.145, 2.184, 14.674], [9.207, 0.415, 14.329], [4.052, 6.888, 18.108], [9.523, 4.925, 16.45], [5.471, 5.785, 14.732], [7.221, 9.242, 12.65], [1.854, 8.354, 15.556], [9.833, 7.941, 12.414], [4.093, 0.175, 20.234], [10.523, 8.786, 15.167], [2.203, 3.205, 17.911]]}, "run_times": ["melt and quench of 2 cells with the learned potential PET-MAD, 64 runs (168 atoms): 1,980 to 5,431 s each on 4 vCPUs (AMD EPYC, Intel Xeon).", "r²SCAN relaxation, 128 runs (168 atoms): 87 to 1,129 s each on 16 vCPUs (AMD EPYC, Intel Xeon).", "HSE06 single point, 4 runs (168 atoms): 411 to 964 s each on 16 vCPUs (AMD EPYC, Intel Xeon)."]}